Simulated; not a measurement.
{"series": "CHCCCHCHC*, on the clean faces of conductors", "what_changes": "the face", "about": "These values are gathered from the members' own records, and the series may have further members that aren't given here. A pair of members is compared in the methods that have both. The methods disagree on it if two put it in opposite orders, each by more than any stated margin, and it's otherwise too close to tell if one is within that margin. Signs are counted likewise. A percentage is null where the mean size is within the margin. Agreement between methods doesn't show that they're right.", "quantities": [{"quantity": "the energy of 6 CH4(g) → CHCCCHCHC* + 10.5 H2(g), in eV", "methods_and_checks": ["Plane-wave PAW DFT. rev-vdW-DF2 made the structures and vibrations, from starts that learned potentials proposed, and r²SCAN+rVV10, optB88-vdW and RPBE are single points on those structures. optB88-vdW is close kin to rev-vdW-DF2, so their agreement shows little, and RPBE has no dispersion, so it binds large fragments too weakly. A star marks what is adsorbed. Each fragment is alone in its cell on a clean face, where a film that grows is crowded and rough. Energies are electronic, with no zero-point energy unless they say so. Against 9 binding energies of H, O and small molecules on Ru, Rh and Ir, derived from measurements, the mean absolute error was 0.33 eV (29% of the mean size) in rev-vdW-DF2, 0.49 (43%) in r²SCAN+rVV10, 0.33 (29%) in optB88-vdW and 0.29 (25%) in RPBE. In rev-vdW-DF2, all of them were too strong. RPBE's error is mostly that of NH₃ and two alkanes, which it binds too weakly or not at all. In rev-vdW-DF2, 7 differences between them of over 0.2 eV (0.61 on average) were 25% off, and 100% had the right sign. So rev-vdW-DF2 missed our pass mark (0.2 eV and 25%, with differences under 50% off and 85% right in sign). Trends between faces are barely tested. No measured case had a halogen, a precursor or a large ligand, or was on Mo or a compound."], "members": [{"member": "Ir(211)", "rev-vdW-DF2": 5.68, "r²SCAN+rVV10": 6.24, "optB88-vdW": 5.87, "RPBE": 7.71}, {"member": "IrAl(110)", "rev-vdW-DF2": 7.98, "r²SCAN+rVV10": 8.69, "optB88-vdW": 8.08, "RPBE": 9.79}, {"member": "NiSi(111)", "rev-vdW-DF2": 7.78, "r²SCAN+rVV10": 8.47, "optB88-vdW": 7.86, "RPBE": 9.73}, {"member": "Rh(211)", "rev-vdW-DF2": 5.87, "r²SCAN+rVV10": 6.47, "optB88-vdW": 6.07, "RPBE": 8.04}], "agreement": {"margin": 0.05, "all methods but RPBE": {"on_each_member's_sign": {"agree": 4, "disagree": 0}, "on_each_pair's_order": {"agree": 6, "disagree": 0}}, "all methods": {"on_each_member's_sign": {"agree": 4, "disagree": 0}, "on_each_pair's_order": {"agree": 6, "disagree": 0}}, "r²SCAN+rVV10 against rev-vdW-DF2": {"on_each_member's_sign": {"agree": 4, "disagree": 0}, "on_each_pair's_order": {"agree": 6, "disagree": 0}, "mean_difference": 0.64, "mean_absolute_difference_as_percent_of_the_mean_size": 9.4, "mean_absolute_difference_in_changes_between_members_as_percent_of_their_mean_size": 6.1}, "optB88-vdW against rev-vdW-DF2": {"on_each_member's_sign": {"agree": 4, "disagree": 0}, "on_each_pair's_order": {"agree": 6, "disagree": 0}, "mean_difference": 0.143, "mean_absolute_difference_as_percent_of_the_mean_size": 2.1, "mean_absolute_difference_in_changes_between_members_as_percent_of_their_mean_size": 5.1}, "RPBE against rev-vdW-DF2": {"on_each_member's_sign": {"agree": 4, "disagree": 0}, "on_each_pair's_order": {"agree": 6, "disagree": 0}, "mean_difference": 1.99, "mean_absolute_difference_as_percent_of_the_mean_size": 29.1, "mean_absolute_difference_in_changes_between_members_as_percent_of_their_mean_size": 13.2}}}]}